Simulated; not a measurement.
{"formula": "Tl3WF6", "space_group": "C2/m", "property": "magnetic ordering temperature, exchange couplings and magnons", "method": {"name": "r²SCAN+U (U = 3 eV on W) fit to collinear orders' energies, with a classical Monte Carlo", "program": "The DFT code and UppASD 6.0.2", "known_error": "On oxides and fluorides with a U it was mostly too low, and came within a quarter of the measured ordering temperature for 7 of 9 in our first test but only 1 of 11 in a second, where it gave 0.1 to 2 times the measured one, and it was far too high for a ferromagnetic iodide."}, "notes": ["These values belong to the calculated collinear order, which may well not be the real one, and another order would have others.", "The couplings are from the energies of collinear orders, with the relaxed crystal held. 18 runs were made, in cells of up to 40 atoms. The k-meshes have 12 to 30 points.", "The Curie–Weiss temperature is much rougher than an ordering temperature, and can have the wrong sign where couplings compete.", "A coupling's neighbours are the number of such pairs that an atom of its first site has, on average.", "With the same couplings, quantum spins S would have mean-field and Curie–Weiss temperatures (S + 1)/S times as large as these classical ones.", "With a U the couplings and magnons may still be too strong. Classical spins order too low, which can hide that in the temperature.", "The values leave out spin–orbit coupling.", "The remaining notes are on the crystal's structure and ground state.", "The gap in r²SCAN+U may be too narrow, but a U on Mo or W can also open a gap in a crystal that is really a metal.", "The magnetic orders were compared without spin–orbit coupling, which is strong on W, and can change which is lowest.", "r²SCAN+U can choose the wrong magnetic order, or give one to a crystal that really has none."], "caution": "The crystal's structure or ground state is in some doubt; see the notes after the results.", "structure": {"cell": {"a": 10.854, "b": 6.131, "c": 6.82, "beta": 122.01}, "sites": [["Tl", "2a", 0, 0, 0], ["Tl", "4i", 0.2411, 0, 0.7274], ["W", "2d", 0, 0.5, 0.5], ["F", "4i", 0.295, 0, 0.2008], ["F", "8j", 0.0757, 0.2673, 0.3663]], "relaxed_in": "r²SCAN+U (U = 3 eV on W)", "starting_structure": "a calculated one from the Alexandria database"}, "values": {"curie_temperature_K": 1.6, "mean_field_temperature_K": 2.1, "curie_weiss_temperature_K": 2.1, "model_keeps_the_order": true, "magnon_bandwidth_meV": 0.53, "spin_wave_stiffness_meV_Å2": 2.2, "exchange_stiffness_pJ_per_m": 0.01, "mean_spins_with_what_they_induce_μB": {"W": 3.0}, "chief_couplings": [{"pair": "W–W", "distance_Å": 6.13, "neighbours": 2, "J_meV": 0.09}, {"pair": "W–W", "distance_Å": 6.23, "neighbours": 4, "J_meV": 0.06}, {"pair": "W–W", "distance_Å": 6.82, "neighbours": 2, "J_meV": 0.03}, {"pair": "W–W", "distance_Å": 9.17, "neighbours": 4, "J_meV": 0.01}]}, "ground_state": {"method": "r²SCAN+U", "program": "dft", "energy_above_hull_meV_per_atom": 26, "magnetic_order": "ferromagnetic", "kind_of_order_is_decided_in_this_method": false}, "notes_on_the_results": {"notes": ["They are fitted to E = −Σ J e·e over pairs of unit vectors, so a positive J favours parallel spins. There are 6 couplings, out to 9.3 Å, which take in those of longer bonds. Of the couplings, 2 are too small to tell from none, and taken as none. The fit misses the energies by 0.01 meV per spin, where those energies span 0.38 meV per spin.", "All of one atom's couplings add up to: W +0.54 meV.", "In the model this order is stable against every small turn, so no spiral, canting or other order lies lower.", "The magnons are from linear spin-wave theory without anisotropy. Their stiffness is the geometric mean of three principal values that run from 0.95 to 3.8 meV Å².", "The remaining notes are on the crystal's structure and ground state.", "The lowest calculated mixture of competing phases rests on the fitted energy of W, with which that metal's compounds are usually off by 0.1 eV for each of its atoms, and seldom by over 0.3. Alloys and other metal-rich compounds of W are left out in r²SCAN+U, and one of them might lower the mixture.", "The magnetic order is undecided, since the lowest states are too close to rank with confidence.", "The gap depends on the order: in r²SCAN+U and on the same k-points, another state, with opposed spins and no net moment, has a gap that is 0.15 eV wider."]}, "run_times": {"this_property": ["r²SCAN+U single point, 6 runs (20 atoms, spin-polarised): from 22 s (24 k-points) to 29 s (30 k-points) on 4 vCPUs (Intel Xeon), summing to 2.6 min.", "r²SCAN+U single point, 12 runs (spin-polarised): from 5 s (20 atoms, 24 k-points) to 23 s (40 atoms, 18 k-points) on 16 vCPUs, summing to 2.5 min.", "UppASD, classical Heisenberg Monte Carlo temperature scan with the model's ground state and spin waves (1 spin and 6 couplings per cell, supercells of some thousands of spins): 12 s on 16 vCPUs (Intel Xeon).", "Together these used 54 vCPU-minutes."]}}